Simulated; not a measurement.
{"formula": "Hg2ZnSe3", "space_group": "Cc", "property": "point defect", "of": {"defect": "Se vacancy", "site": ["Se", "4a", 0.1468, 0.0852, 0.3861]}, "method": {"name": "HSE06 supercell at one k-point, with the atoms held where r²SCAN+rVV10 left them after a search in PBEsol, and corrected for its size", "program": "VASP 6.6.1, with our DFT code for the band gap and the permittivities, and pydefect 0.10.1 for the correction", "known_error": "Seven anion vacancies' levels were 0.5 eV from measured ones on average; those tests had no host whose gap r²SCAN closes."}, "notes": ["A shallow level's depth isn't the hybrid's own, since the model takes its mass and permittivity from the study in r²SCAN."], "caution": "Some of these results are doubtful; see the notes after them.", "values": {"host_band_gap_eV": 0.57, "stable_charges": [2, 1, 0], "further_charges_may_be_stable": true, "transition_levels": [{"charges": "+2/+1", "above_valence_band_eV": 0.56, "below_conduction_band_eV": 0.01, "kind": "shallow donor"}, {"charges": "+1/0", "above_valence_band_eV": 0.57, "below_conduction_band_eV": 0.0, "kind": "shallow donor"}]}, "structure": {"cell": {"a": 7.29, "b": 12.711, "c": 7.276, "beta": 109.05}, "sites": [["Hg", "4a", 0, 0.0847, 0], ["Hg", "4a", 0.0058, 0.2569, 0.5009], ["Zn", "4a", 0.0007, 0.4203, -0.0008], ["Se", "4a", 0.1147, 0.4287, 0.3566], ["Se", "4a", 0.1213, 0.2623, 0.8863], ["Se", "4a", 0.1468, 0.0852, 0.3861]], "relaxed_in": "r²SCAN+rVV10", "starting_structure": "a calculated one from the Alexandria database"}, "ground_state": {"method": "r²SCAN+rVV10", "program": "our DFT code", "energy_above_hull_meV_per_atom": 23, "magnetic_order": "none"}, "notes_on_the_results": {"notes": ["Charges from +2 to 0 were calculated, in a supercell of 48 atoms whose images lie 11.1 Å apart. There, at one mean-value k-point, away from Γ, VASP relaxed nine defect structures with PBEsol, and then, with r²SCAN+rVV10, the best at each charge that the defect held. A relaxation stops, often at its first step in the second functional, once it is predicted to gain under 4 meV more in the first or 8 meV in the second, and that gain is counted. One that runs out of steps may have up to 50 meV left. The size correction (after Kumagai and Oba) uses a static permittivity taken as 16.5 to 17.7 by axis. In our DFT code's perturbation theory with r²SCAN a polar vibration is too near zero in frequency to fix the permittivity, and that vibration is taken as real and very soft. That functional gives this crystal a direct gap of only 0.08 eV, so the permittivity is a rough one, from a coarse k-mesh that avoids the points of high symmetry. Of three sites it is on the one that is lowest at a charge of +2, by 0.02 and 0.23 eV in PBEsol. Its other charges were started only there, and on another site its levels may differ.", "VASP then ran HSE06 on two of the defect's structures and on the perfect cell, with the atoms held. Those are the states that were stable in r²SCAN or might become so, and the hybrid hasn't tested any other charge. The valence-band top is the perfect cell's highest level, moved by r²SCAN's step from its k-point to the true top, and the gap of 0.6 eV is HSE06's by our DFT code. Spin–orbit coupling is left out, and may narrow that gap by up to a few tenths of an eV.", "As the Fermi level rises through the gap, the defect's charge goes from +2 to +1, then 0. (+2/+1) is shallow: no deeper state of its electron was found, and a hydrogen-like model with a calculated band mass of 0.054 free-electron masses binds it by roughly 0.01 eV. (+1/0) is shallow: no deeper state of its electron was found, and a hydrogen-like model with a calculated band mass of 0.054 free-electron masses binds it by under 0.01 eV. No negative state was found to be stable in the gap.", "Counting from the valence-band top, the study from r²SCAN+rVV10's energies, in the same gap, has (+2/0) at 0.43 eV.", "At a charge of +2, its nearest Zn (at first 2.44 Å away) moves about 0.65 Å outwards, and its 3 nearest Hg (at first 2.66 Å away) move about 0.6 Å outwards.", "No run was made at a negative charge, since the search stops where PBEsol shows no level of the defect's own for more electrons, so such a state isn't ruled out.", "With so narrow a gap in r²SCAN the bands are far from parabolic, so the band mass is rough, and so is a shallow level's depth.", "In r²SCAN+rVV10 the crystal's bands meet or nearly do, so its step to the valence-band top is rough.", "The remaining notes are on the crystal's structure and ground state.", "The ground state's bands, in r²SCAN+rVV10, touch or overlap only slightly, and that functional can close a real gap."]}, "run_times": {"this_property": ["Our DFT code, r²SCAN single point (12 atoms, 36 k-points): 20 s on 4 vCPUs (AMD EPYC).", "Our DFT code, r²SCAN single point (12 atoms, 288 k-points): 24 s on 16 vCPUs (AMD EPYC).", "Our DFT code, r²SCAN single point with band energies, 2 runs (12 atoms, 160 k-points): 17 s (bands at 5 k-points) and 43 s (bands at 241 k-points) on 16 vCPUs (AMD EPYC).", "Our DFT code, r²SCAN single point with band energies (12 atoms, 4×4×4 k-mesh, bands at 4 k-points): 22 s on 4 vCPUs (AMD EPYC).", "Our DFT code, HSE06 single point (12 atoms, 60 k-points): 3.6 min on 16 vCPUs (AMD EPYC).", "Our DFT code, HSE06 single point with band energies (12 atoms, 60 k-points, bands at 5 k-points): 4.9 min on 16 vCPUs (AMD EPYC).", "Our DFT code, r²SCAN DFPT permittivity and Born charges with their ground state (12 atoms, 3×3×3 k-mesh): 3.0 min on 16 vCPUs (AMD EPYC).", "Our DFT code, r²SCAN DFPT Γ-point phonons with their ground state (12 atoms, 3×3×3 k-mesh): 22 min on 16 vCPUs (AMD EPYC).", "pydefect, finite-size charge corrections, 8 runs: 2 to 4 s each on 4 vCPUs (AMD EPYC), summing to 22 s.", "Its runs, timed or not, include those on the perfect crystal, and the semilocal search for the defect's structures."]}}